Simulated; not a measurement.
{"formula": "C20H13IO2S", "space_group": "P-1", "property": "refractive index and optical absorption", "method": {"name": "r²SCAN+rVV10 by independent particles, moved to HSE06's gap, without excitons, local fields, phonons or spin–orbit coupling", "program": "dft", "known_error": "In our tests on three crystals of molecules or rare-gas atoms the refractive index was 6 to 9% too high, partly because their relaxed cells are denser than the measured ones."}, "notes": ["The onsets rest on HSE06's gap, which is too narrow in such crystals, and leave out excitons, which lower a real edge and so take back much of that error, or reverse it. In our two tests, that gap lay 0.3 and 0.4 eV above the measured edge of absorption.", "Coordinates of k are in the reciprocal axes of the conventional cell.", "The remaining notes are on the crystal's structure and ground state.", "In a crystal of molecules, the gap in r²SCAN+rVV10 was typically 35 to 45% narrower than by G₀W₀ in our tests."], "values": {"refractive_index_at_long_wavelengths": 1.91, "electronic_permittivity": 3.64, "refractive_index_at_589_nm": 1.99, "refractive_index_at_589_nm_by_polarisation": {"at 32° from a": 1.78, "at 19° from c": 2.0, "at 48° from b": 2.17}, "birefringence_at_long_wavelengths": 0.309, "birefringence_at_589_nm": 0.388, "abbe_number": 14, "onset_of_direct_absorption_at_1_per_μm_eV": 3.68, "onset_above_band_gap_eV": 0.01, "onset_of_direct_absorption_at_10_per_μm_eV": 3.7, "direct_absorption_at_589_nm_per_μm": 0, "efficiency_of_an_ideal_solar_cell_0.5_μm_thick_by_direct_absorption_percent": 0.6}, "structure": {"cell": {"a": 9.258, "b": 9.704, "c": 10.223, "alpha": 115.68, "beta": 93.61, "gamma": 99.32}, "sites": [["C", "2i", 0.0215, 0.2192, 0.142], ["C", "2i", 0.0428, 0.2322, 0.0141], ["C", "2i", 0.0726, 0.8263, 0.1019], ["C", "2i", 0.0883, 0.323, 0.5418], ["C", "2i", 0.117, 0.849, 0.8438], ["C", "2i", 0.1346, 0.1828, 0.4725], ["C", "2i", 0.1215, 0.4108, 0.6934], ["C", "2i", 0.21, 0.8962, 0.0873], ["C", "2i", 0.2141, 0.1291, 0.5553], ["C", "2i", 0.2009, 0.3575, 0.7758], ["C", "2i", 0.2339, 0.9066, 0.9583], ["C", "2i", 0.2459, 0.2166, 0.7084], ["C", "2i", 0.2628, 0.9831, 0.4836], ["C", "2i", 0.3047, 0.7613, 0.4704], ["C", "2i", 0.3116, 0.9101, 0.3512], ["C", "2i", 0.3139, 0.6388, 0.5031], ["C", "2i", 0.3391, 0.7638, 0.3397], ["C", "2i", 0.3602, 0.5122, 0.3977], ["C", "2i", 0.3875, 0.6374, 0.2354], ["C", "2i", 0.3969, 0.5137, 0.2673], ["H", "2i", 0.0247, 0.3629, 0.4774], ["H", "2i", 0.0549, 0.8173, 0.2019], ["H", "2i", 0.1139, 0.2635, 0.2302], ["H", "2i", 0.1047, 0.1117, 0.3549], ["H", "2i", 0.0857, 0.5204, 0.7479], ["H", "2i", 0.1506, 0.2858, 0.004], ["H", "2i", 0.1354, 0.8603, 0.7449], ["H", "2i", 0.2283, 0.4276, 0.8937], ["H", "2i", 0.2874, 0.6411, 0.6057], ["H", "2i", 0.3084, 0.1746, 0.7716], ["H", "2i", 0.3416, 0.9595, 0.9464], ["H", "2i", 0.3687, 0.4126, 0.4175], ["H", "2i", 0.4173, 0.6369, 0.1346], ["O", "2i", 0.2583, 0.8938, 0.5568], ["O", "2i", 0.4967, 0.9517, 0.1783], ["S", "2i", 0.3592, 0.9995, 0.2379], ["I", "2i", 0.468, 0.3203, 0.1117]], "relaxed_in": "r²SCAN+rVV10", "starting_structure": "a measured one from the Crystallography Open Database"}, "ground_state": {"method": "r²SCAN+rVV10", "program": "dft", "energy_above_hull_meV_per_atom": 244, "magnetic_order": "none"}, "notes_on_the_results": {"notes": ["Every transition is moved up by 0.67 eV, which makes the least direct gap 3.68 eV, as in HSE06. That is also its band gap, to within 0.02 eV.", "The transition across r²SCAN+rVV10's least direct gap, at the zone-boundary point k = (0, 0.5, −0.5), is allowed: its Kane energy 2|p|²/m is 1.56 eV, as a mean over polarisations.", "Some polarisation reaches 1 per μm at 3.68 eV, and at 4.30 eV all of them do, a spread of 0.62 eV. The first polarisation lies at 27° from b and the last at 36° from a, 77° apart.", "Up to 11 eV, the mean ε₂, smoothed by 0.1 eV, has peaks of 3.1 at 3.9 eV, 2.8 at 4.3 eV, 4.7 at 5.6 eV and 2.3 at 8.4 eV.", "Local fields, which are strong in a molecule or a molecular ion, would lower the index most along its bonds, and can halve the birefringence, though they hardly changed a carbonate's. If p, d or f levels of I form a band edge, spin–orbit coupling mixes them, which can shrink the spread between polarisations."]}, "run_times": {"this_property": ["HSE06 single point with band energies (74 atoms, 12 k-points, bands at 7 k-points): 33 s on 32 vCPUs (Intel Xeon).", "r²SCAN+rVV10 single point with independent-particle optics (74 atoms, 3×3×3 k-mesh, 316 bands, k·p interpolation between the k-points): 1.9 min on 16 vCPUs (Intel Xeon).", "r²SCAN+rVV10 single point with independent-particle optics (74 atoms, 3×3×3 k-mesh, 1 k-point for the optics, 106 empty bands): 42 s on 16 vCPUs (Intel Xeon).", "Together these used 59 vCPU-minutes."]}}